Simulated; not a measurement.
{"formula": "SbOF3", "space_group": "P-1", "property": "infrared spectrum", "method": {"name": "r²SCAN+rVV10, from the harmonic vibrations at Γ and the Born charges, with the response to a field in r²SCAN", "program": "dft", "known_error": "In our tests of r²SCAN on 200 measured infrared and Raman lines of 41 crystals, half of the frequencies were within 1.6% and nine in ten within 7%, soft ones worst, but no intensity was compared with a measurement."}, "notes": ["By symmetry, the optical modes are 30Ag, seen in Raman spectra alone; and 27Au, seen in infrared spectra alone.", "Only a few kinds of bond are examined in naming a mode's motion, so it may also stretch others.", "The lines are at their harmonic, transverse frequencies. Stability away from Γ wasn't calculated. Intensities are areas, averaged over directions and for a mole of the formula as it's written. A relative one has the largest as 100, and is null where symmetry forbids the line. Only the main shares of the kinetic energy are given.", "The values leave out spin–orbit coupling.", "The remaining notes are on the crystal's structure and ground state.", "The gap of a halide in r²SCAN+rVV10 is typically 25 to 35% too narrow, by our tests."], "caution": "Some of these results are doubtful; see the notes after them.", "structure": {"cell": {"a": 5.428, "b": 7.787, "c": 8.277, "alpha": 95.44, "beta": 115.02, "gamma": 100.42}, "sites": [["Sb", "2i", 0.0284, 0.0281, 0.2103], ["Sb", "2i", 0.0877, 0.3159, 0.5736], ["O", "2i", 0.0314, 0.7688, 0.6785], ["O", "2i", 0.1288, 0.8903, 0.3969], ["F", "2i", 0.0641, 0.8587, 0.0159], ["F", "2i", 0.184, 0.4475, 0.8003], ["F", "2i", 0.2336, 0.559, 0.5192], ["F", "2i", 0.3437, 0.1038, 0.9061], ["F", "2i", 0.4011, 0.1293, 0.2699], ["F", "2i", 0.4458, 0.2766, 0.6463]], "relaxed_in": "r²SCAN+rVV10", "starting_structure": "a calculated one from the Alexandria database"}, "values": {"infrared_active_lines": 27, "strongest_line_cm-1": 829, "its_intensity_km_per_mol": 225, "total_intensity_km_per_mol": 1446, "highest_polar_longitudinal_frequency_cm-1": 881, "lines": [{"frequency_cm-1": 52, "symmetry": "Ag", "relative_intensity": null, "raman_active": true, "kinetic_energy": "F 48%, Sb 35%, O 18%"}, {"frequency_cm-1": 62, "symmetry": "Ag", "relative_intensity": null, "raman_active": true, "kinetic_energy": "F 52%, Sb 43%"}, {"frequency_cm-1": 67, "symmetry": "Au", "relative_intensity": 0, "raman_active": false, "kinetic_energy": "F 50%, Sb 49%"}, {"frequency_cm-1": 87, "symmetry": "Ag", "relative_intensity": null, "raman_active": true, "kinetic_energy": "Sb 61%, F 26%"}, {"frequency_cm-1": 100, "symmetry": "Au", "relative_intensity": 0, "raman_active": false, "kinetic_energy": "F 77%"}, {"frequency_cm-1": 101, "symmetry": "Ag", "relative_intensity": null, "raman_active": true, "kinetic_energy": "F 49%, Sb 36%, O 15%"}, {"frequency_cm-1": 110, "symmetry": "Au", "relative_intensity": 1, "raman_active": false, "kinetic_energy": "F 65%, Sb 23%"}, {"frequency_cm-1": 122, "symmetry": "Ag", "relative_intensity": null, "raman_active": true, "kinetic_energy": "F 44%, Sb 41%"}, {"frequency_cm-1": 139, "symmetry": "Au", "relative_intensity": 3, "raman_active": false, "kinetic_energy": "F 72%, O 21%"}, {"frequency_cm-1": 140, "symmetry": "Au", "relative_intensity": 16, "raman_active": false, "kinetic_energy": "F 69%, Sb 18%"}, {"frequency_cm-1": 141, "symmetry": "Ag", "relative_intensity": null, "raman_active": true, "kinetic_energy": "F 79%, Sb 18%"}, {"frequency_cm-1": 157, "symmetry": "Au", "relative_intensity": 14, "raman_active": false, "kinetic_energy": "F 70%, Sb 25%"}, {"frequency_cm-1": 159, "symmetry": "Ag", "relative_intensity": null, "raman_active": true, "kinetic_energy": "F 79%, Sb 18%"}, {"frequency_cm-1": 170, "symmetry": "Au", "relative_intensity": 31, "raman_active": false, "kinetic_energy": "F 81%, Sb 17%"}, {"frequency_cm-1": 171, "symmetry": "Ag", "relative_intensity": null, "raman_active": true, "kinetic_energy": "F 77%, Sb 20%"}, {"frequency_cm-1": 178, "symmetry": "Ag", "relative_intensity": null, "raman_active": true, "kinetic_energy": "F 63%, Sb 31%"}, {"frequency_cm-1": 183, "symmetry": "Ag", "relative_intensity": null, "raman_active": true, "kinetic_energy": "F 66%, Sb 30%"}, {"frequency_cm-1": 183, "symmetry": "Au", "relative_intensity": 18, "raman_active": false, "kinetic_energy": "F 86%"}, {"frequency_cm-1": 202, "symmetry": "Ag", "relative_intensity": null, "raman_active": true, "kinetic_energy": "F 78%"}, {"frequency_cm-1": 214, "symmetry": "Au", "relative_intensity": 38, "raman_active": false, "kinetic_energy": "F 61%, Sb 27%"}, {"frequency_cm-1": 216, "symmetry": "Ag", "relative_intensity": null, "raman_active": true, "kinetic_energy": "F 71%, O 20%"}, {"frequency_cm-1": 226, "symmetry": "Au", "relative_intensity": 4, "raman_active": false, "kinetic_energy": "F 40%, O 30%, Sb 29%"}, {"frequency_cm-1": 239, "symmetry": "Ag", "relative_intensity": null, "raman_active": true, "kinetic_energy": "F 60%, Sb 24%, O 16%"}, {"frequency_cm-1": 246, "symmetry": "Au", "relative_intensity": 20, "raman_active": false, "kinetic_energy": "F 55%, O 30%"}, {"frequency_cm-1": 254, "symmetry": "Ag", "relative_intensity": null, "raman_active": true, "kinetic_energy": "F 59%, Sb 29%"}, {"frequency_cm-1": 267, "symmetry": "Au", "relative_intensity": 18, "raman_active": false, "kinetic_energy": "F 54%, O 29%, Sb 16%"}, {"frequency_cm-1": 278, "symmetry": "Ag", "relative_intensity": null, "raman_active": true, "kinetic_energy": "F 87%"}, {"frequency_cm-1": 279, "symmetry": "Au", "relative_intensity": 9, "raman_active": false, "kinetic_energy": "F 69%, Sb 19%"}, {"frequency_cm-1": 293, "symmetry": "Ag", "relative_intensity": null, "raman_active": true, "kinetic_energy": "F 42%, Sb 33%, O 25%"}, {"frequency_cm-1": 307, "symmetry": "Ag", "relative_intensity": null, "raman_active": true, "kinetic_energy": "F 55%, O 30%, Sb 15%"}, {"frequency_cm-1": 310, "symmetry": "Au", "relative_intensity": 9, "raman_active": false, "kinetic_energy": "F 62%, O 30%"}, {"frequency_cm-1": 322, "symmetry": "Ag", "relative_intensity": null, "raman_active": true, "kinetic_energy": "O 37%, Sb 33%, F 31%"}, {"frequency_cm-1": 328, "symmetry": "Au", "relative_intensity": 2, "raman_active": false, "kinetic_energy": "F 95%"}, {"frequency_cm-1": 359, "symmetry": "Ag", "relative_intensity": null, "raman_active": true, "kinetic_energy": "F 94%", "motion": "stretches Sb–F"}, {"frequency_cm-1": 373, "symmetry": "Ag", "relative_intensity": null, "raman_active": true, "kinetic_energy": "F 89%", "motion": "stretches Sb–F"}, {"frequency_cm-1": 383, "symmetry": "Au", "relative_intensity": 25, "raman_active": false, "kinetic_energy": "F 86%", "motion": "stretches Sb–F"}, {"frequency_cm-1": 390, "symmetry": "Au", "relative_intensity": 31, "raman_active": false, "kinetic_energy": "F 80%", "motion": "stretches Sb–F"}, {"frequency_cm-1": 418, "symmetry": "Au", "relative_intensity": 59, "raman_active": false, "kinetic_energy": "F 89%", "motion": "stretches Sb–F"}, {"frequency_cm-1": 425, "symmetry": "Au", "relative_intensity": 23, "raman_active": false, "kinetic_energy": "F 80%", "motion": "stretches Sb–F"}, {"frequency_cm-1": 466, "symmetry": "Ag", "relative_intensity": null, "raman_active": true, "kinetic_energy": "O 59%, F 35%"}, {"frequency_cm-1": 478, "symmetry": "Au", "relative_intensity": 17, "raman_active": false, "kinetic_energy": "O 76%, Sb 16%"}, {"frequency_cm-1": 485, "symmetry": "Ag", "relative_intensity": null, "raman_active": true, "kinetic_energy": "F 71%, O 19%", "motion": "stretches Sb–F"}, {"frequency_cm-1": 495, "symmetry": "Ag", "relative_intensity": null, "raman_active": true, "kinetic_energy": "F 87%", "motion": "stretches Sb–F"}, {"frequency_cm-1": 499, "symmetry": "Au", "relative_intensity": 16, "raman_active": false, "kinetic_energy": "O 66%, Sb 18%, F 16%"}, {"frequency_cm-1": 510, "symmetry": "Ag", "relative_intensity": null, "raman_active": true, "kinetic_energy": "O 71%, Sb 20%"}, {"frequency_cm-1": 630, "symmetry": "Au", "relative_intensity": 15, "raman_active": false, "kinetic_energy": "F 96%", "motion": "stretches Sb–F"}, {"frequency_cm-1": 635, "symmetry": "Ag", "relative_intensity": null, "raman_active": true, "kinetic_energy": "F 98%", "motion": "stretches Sb–F"}, {"frequency_cm-1": 657, "symmetry": "Au", "relative_intensity": 24, "raman_active": false, "kinetic_energy": "F 86%", "motion": "stretches Sb–F"}, {"frequency_cm-1": 657, "symmetry": "Ag", "relative_intensity": null, "raman_active": true, "kinetic_energy": "F 86%", "motion": "stretches Sb–F"}, {"frequency_cm-1": 675, "symmetry": "Au", "relative_intensity": 21, "raman_active": false, "kinetic_energy": "F 83%", "motion": "stretches Sb–F"}, {"frequency_cm-1": 677, "symmetry": "Ag", "relative_intensity": null, "raman_active": true, "kinetic_energy": "F 84%", "motion": "stretches Sb–F"}, {"frequency_cm-1": 701, "symmetry": "Ag", "relative_intensity": null, "raman_active": true, "kinetic_energy": "F 78%, Sb 22%", "motion": "stretches Sb–F"}, {"frequency_cm-1": 703, "symmetry": "Au", "relative_intensity": 37, "raman_active": false, "kinetic_energy": "F 78%, Sb 22%", "motion": "stretches Sb–F"}, {"frequency_cm-1": 779, "symmetry": "Ag", "relative_intensity": null, "raman_active": true, "kinetic_energy": "O 90%", "motion": "stretches Sb–O"}, {"frequency_cm-1": 829, "symmetry": "Au", "relative_intensity": 100, "raman_active": false, "kinetic_energy": "O 91%", "motion": "stretches Sb–O"}, {"frequency_cm-1": 841, "symmetry": "Au", "relative_intensity": 88, "raman_active": false, "kinetic_energy": "O 91%", "motion": "stretches Sb–O"}, {"frequency_cm-1": 872, "symmetry": "Ag", "relative_intensity": null, "raman_active": true, "kinetic_energy": "O 93%", "motion": "stretches Sb–O"}]}, "ground_state": {"method": "r²SCAN+rVV10", "program": "dft", "energy_above_hull_meV_per_atom": 33, "magnetic_order": "none"}, "notes_on_the_results": {"notes": ["The second strongest line, at 841 cm⁻¹, is 88% as strong as the strongest, so a small error could make them change places.", "The Born charges, as means over directions and each element's atoms, are 4.20 for Sb, −1.48 for O and −0.91 for F. A line's dipole needn't follow from the mean Born charges, since their principal values run from 3.30 to 5.56 for Sb, from −2.60 to −0.81 for O and from −2.14 to −0.50 for F.", "The remaining notes are on the crystal's structure and ground state.", "The crystal's relaxation moved far from the starting structure.", "Another structure of this formula, one built by analogy with a form of IOF₃, in space group P2_12_12_1, whose strongest bonds, judged by their lengths, form a three-dimensional network, lies 27 meV per atom below the crystal."]}, "run_times": {"this_property": ["r²SCAN+rVV10 finite-difference Γ-point phonons with their ground state (20 atoms, 40 k-points): 7.5 min on 16 vCPUs (Intel Xeon).", "r²SCAN DFPT permittivity and Born charges with their ground state (20 atoms, 40 k-points, further k-points of its own for the field's response): 40 s on 16 vCPUs (AMD EPYC).", "Together these used 2.2 vCPU-hours."]}}